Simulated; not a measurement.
{"formula": "Ta2Co2Ir", "space_group": "P4/mbm", "property": "magnetic moments under pressure", "method": {"name": "r²SCAN, from cells of slightly less and more volume with the shape and atoms relaxed, at 0 K", "program": "dft", "known_error": "In our tests of r²SCAN on three strongly magnetic metals, the net moment's fall with pressure was within 12% of the measured one in two of them, but three times too small in YFe₂, and in 29 crystals whose d ln m/d ln V was 1 or more, another meta-GGA found no magnetic order in half, and typically differed by a factor of two in the rest."}, "notes": ["The values leave out spin–orbit coupling.", "The remaining notes are on the crystal's structure and ground state.", "r²SCAN puts the magnetic metals Cr, Fe and Co too low in energy beside many of their compounds, so one that has been made can seem unstable, most of all where that element is among its competing phases.", "r²SCAN can give a metal moments that are too large, or that the real one lacks, and can choose the wrong order."], "structure": {"cell": {"a": 6.768, "c": 3.062}, "sites": [["Ta", "4g", 0.1821, 0.6821, 0], ["Co", "4h", 0.3813, 0.8813, 0.5], ["Ir", "2b", 0, 0, 0.5]], "relaxed_in": "r²SCAN", "starting_structure": "a calculated one from the Alexandria database"}, "values": {"log_moment_slope_with_log_volume": 2.23, "hydrostatic_bulk_modulus_GPa": 259}, "ground_state": {"method": "r²SCAN", "program": "dft", "energy_above_hull_meV_per_atom": 21, "magnetic_order": "antiferromagnetic"}, "notes_on_the_results": {"notes": ["With 2% less and more volume (steps of 0.02 in ln V), and the shape and atoms relaxed, in the same magnetic order, the pressure changes by +5.41 and −4.94 GPa, which is a bulk modulus of 259 GPa. Each 1% of volume changes a by 0.32% and c by 0.36%.", "The integral of the spin density's size, which is 0.49 μB per atom, changes by −4.44% when squeezed and by +4.49% when stretched, so d ln m/d ln V is 2.23."]}, "run_times": {"this_property": ["r²SCAN relaxation in a fixed cell, 5 runs (10 atoms, 648 k-points, spin-polarised): from 33 s (1 step) to 52 s (3 steps) on 16 vCPUs (Intel Xeon), summing to 3.5 min."]}}